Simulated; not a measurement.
{"formula": "Cs2CrH5", "space_group": "P4/mmm", "property": "magnetocrystalline anisotropy and orbital moments", "method": {"name": "r²SCAN with spin–orbit coupling, in the projected form, by second variation", "program": "dft", "known_error": "On insulators with first-row d³ or high-spin d⁵ ions in our tests, it missed the measured anisotropy by up to 0.35 meV per magnetic atom. On eight of those in the DFT code, second variation missed by up to 0.13 meV, which was half of that crystal's measured value, and gave the wrong sign for one with a tiny anisotropy. r²SCAN has no unique form for spins that can tilt. On 60 random magnets with small cells, in the DFT code but with older PAW data and coarser k-meshes, the spin–orbit part in its multicollinear form, which we trust less, differed from the projected form's by a median of 21%, and had the other sign for 6. In the projected form, second variation came within 10% of self-consistent runs for 56 of the 58 of those that had both."}, "notes": ["The anisotropy is for 0 K, and includes the dipolar energy. We haven't tested the orbital moments against measurements.", "The remaining notes are on the crystal's structure and ground state.", "r²SCAN can choose the wrong magnetic order, or give one to a crystal that really has none."], "caution": "Some of these results are doubtful; see the notes after them.", "values": {"anisotropy_constant_MJ_per_m3": -0.03, "anisotropy_energy_meV_per_magnetic_atom": -0.031, "easy_plane_at_right_angles_to": "c", "direction_is_clear_of_the_known_error": false, "orbital_moments_μB": {"spins along c": {"Cr": -0.018}, "spins along a": {"Cr": -0.022}}}, "structure": {"cell": {"a": 6.651, "c": 3.775}, "sites": [["Cs", "2e", 0, 0.5, 0.5], ["Cr", "1a", 0, 0, 0], ["H", "1b", 0, 0, 0.5], ["H", "4j", 0.185, 0.185, 0]], "relaxed_in": "r²SCAN", "starting_structure": "a calculated one, made by putting other elements into a structure from the Materials Project or the Crystallography Open Database and relaxing it with the learned potential PET-OMat"}, "ground_state": {"method": "r²SCAN", "program": "dft", "energy_above_hull_meV_per_atom": 10, "magnetic_order": "antiferromagnetic"}, "notes_on_the_results": {"notes": ["In the calculated order, spins are opposed in all of the Cr–Cr pairs at 3.78 Å. The real crystal's pattern can be another.", "Spin–orbit coupling is added to the collinear state by second variation. In r²SCAN the spin moments within atomic spheres are Cr ±2.21 μB. Without spin–orbit coupling, and on a rough k-mesh, the gap is about 2.6 eV.", "The spins come out lying in the plane at right angles to c. Along c they cost 0.0308 meV per magnetic atom more, so K = −0.0296 MJ/m³. K is less than semilocal functionals usually miss by in an insulator, so which direction is easier isn't settled.", "In meV per magnetic atom, the energy along a less that along c is made of −0.0017 from spin–orbit coupling in second variation and −0.0291 from the dipolar fields between the atoms (without a sample's shape). Half the change in each element's spin–orbit energy is Cs +0.0052, Cr −0.0077, H +0.0000. That splits what two elements cause together equally between them, and would add up to the first part if second order were exact.", "Orbital moments are means over a site's atoms, projected on orthogonalised (Löwdin) atomic orbitals, in second variation, and positive where parallel to the atom's spin.", "The dipolar part is summed over the spin density of the run without spin–orbit coupling. It leaves out each atom's field on itself, taking an atom to be all the points that lie nearest to it. With touching spheres as the atoms, it would be −0.0191 meV per magnetic atom, in place of −0.0291.", "In its projected form, r²SCAN sees the spin density only along the direction that is being tested, so a tilt of the spins away from that direction has no exchange field.", "The finest k-mesh has 256 points, with a smearing of 0.05 eV. The directions are compared by their free energies at that smearing. The PAW data and the cutoff, of 561 eV, are the defaults of the DFT code.", "The remaining notes are on the crystal's structure and ground state.", "Without a U, the gap in r²SCAN of a compound with moments on an open d shell can be several times too narrow."]}, "run_times": {"this_property": ["r²SCAN single point (16 atoms, 32 k-points, spin-polarised): 11 s on 4 vCPUs (Intel Xeon).", "NumPy and SciPy, dipolar sum over the spin density: 11 s on 4 vCPUs (Intel Xeon).", "r²SCAN single point with force-theorem magnetic anisotropy, continued from the converged state, 2 runs (16 atoms, 32 k-points, spin-polarised): 39 s and 83 s (256-point k-mesh for the non-self-consistent bands) on 4 vCPUs (Intel Xeon).", "Together these used 9.6 vCPU-minutes."]}}